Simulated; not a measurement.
{"formula": "NaRhZrO4", "space_group": "Imma", "property": "point defect", "of": {"defect": "Rh on Na's site"}, "method": {"name": "r²SCAN supercell at one k-point, searched from several starting structures in PBEsol, relaxed in VASP, given its energies by single points in our DFT code, corrected for its size, and set against HSE06's band edges", "program": "VASP 6.6.1 for the supercells' structures, with our DFT code for their energies, our DFT code for the band edges and the permittivity, and pydefect 0.10.1 for the correction", "known_error": "This sort of defect wasn't checked systematically, but donors' levels deeper than 0.1 eV were 0.4 eV from measured ones on average, and anion vacancies' 0.6 eV; formation energies were 0.5 eV off for Schottky and Frenkel pairs, nearly all in halides, and a like calculation of neutral oxygen vacancies was 0.8 eV off. All those tests but the oxygen vacancies' had VASP's energies for the supercells, and not our DFT code's. The cells weren't relaxed again in our DFT code, which would usually change the energies only slightly. A capture's relaxation and emission peak are more sensitive to that."}, "notes": ["Charges from +4 to −4 were calculated, in a supercell of 84 atoms whose images lie 10.7 Å apart. There, at one mean-value k-point, away from Γ, VASP relaxed 36 defect structures with PBEsol, and then, with r²SCAN, the best at each charge that the defect held. A relaxation stops, often at its first step in the second functional, once it is predicted to gain under 4 meV more in the first or 8 meV in the second, and that gain is counted. One that runs out of steps may have up to 50 meV left. The size correction (after Kumagai and Oba) uses a static permittivity of 17 to 20 by axis.", "Where Rh has a partly filled d or f shell, its levels are less sure, since r²SCAN misplaces such a shell. This method has missed carriers that trap themselves on low-spin Co in its oxides, so it may miss one on Rh here, and a level near a band edge may in truth be deeper.", "The remaining notes are on the crystal's structure and ground state.", "In our tests on compounds of Rh, Ir, Pd, Pt or Au with oxygen or a halogen, the gap in r²SCAN was typically 30 to 50% narrower than HSE06's, which may itself be too wide."], "caution": "Some of these results are doubtful; see the notes after them.", "structure": {"cell": {"a": 6.469, "b": 6.528, "c": 8.451}, "sites": [["Na", "4e", 0, 0.25, 0.6178], ["Rh", "4c", 0.25, 0.25, 0.25], ["Zr", "4a", 0, 0, 0], ["O", "8h", 0, 0.0485, 0.2469], ["O", "8i", 0.2067, 0.25, 0.0043]], "relaxed_in": "r²SCAN", "starting_structure": "a calculated one from the Alexandria database"}, "values": {"host_band_gap_eV": 3.08, "stable_charges": [1, 0, -1, -2, -4], "further_charges_may_be_stable": true, "transition_levels": [{"charges": "+1/0", "above_valence_band_eV": 1.6, "below_conduction_band_eV": 1.48}, {"charges": "0/-1", "above_valence_band_eV": 2.0, "below_conduction_band_eV": 1.08}, {"charges": "-1/-2", "above_valence_band_eV": 2.21, "below_conduction_band_eV": 0.87}, {"charges": "-2/-4", "above_valence_band_eV": 2.54, "below_conduction_band_eV": 0.54}], "formation_energy_with_fermi_level_at_valence_band_top_eV": {"+1": 0.44, "0": 2.04, "-1": 4.04, "-2": 6.25, "-3": 8.89, "-4": 11.34}, "formation_energy_with_fermi_level_in_mid_gap_eV": 1.98, "growth_for_these_energies": {"favours_the_defect": "most", "chemical_potentials_from_elements_at_0_K_eV": {"Rh": 0.0, "Na": -2.35}, "in_equilibrium_with": ["the phases into which the crystal would decompose, in its place", "elemental Rh", "solid NaRhO₂ from the Materials Project", "solid NaRh₂O₄ from the Materials Project"]}, "opposite_growth": {"chemical_potentials_from_elements_at_0_K_eV": {"Rh": -0.94, "Na": -2.26}, "in_equilibrium_with": ["the phases into which the crystal would decompose, in its place", "O₂ gas at 1000 K and 1 bar", "solid ZrO₂ from the Materials Project", "solid NaRhO₂ from the Materials Project", "solid Na₂ZrO₃ from the Materials Project"], "adds_to_formation_energy_eV": 1.03}, "unpaired_electrons": {"+1": 3, "0": 2, "-1": 1, "-2": 0, "-4": 2}, "capture_of_a_carrier": {"charge_before": 0, "captures": "hole", "zero_phonon_line_eV": 1.6, "relaxation_energy_eV": null, "mean_phonon_energy_meV": null, "huang_rhys_factor": null, "classical_barrier_to_nonradiative_capture_eV": null, "emission_peak_if_radiative_eV": null, "emission_width_at_300_K_eV": null}}, "ground_state": {"method": "r²SCAN", "program": "our DFT code", "energy_above_hull_meV_per_atom": 107, "magnetic_order": "none"}, "notes_on_the_results": {"notes": ["Aligned by the mean electrostatic potential, HSE06's valence-band top lies 1.02 eV below r²SCAN's, and its conduction-band bottom 0.56 eV above r²SCAN's, whose gap is 1.50 eV with the supercell's settings. Unless it is said below, a deep level stays put while those edges move, so its depth changes by that edge's shift.", "The formation energies and levels are from single points in our DFT code with r²SCAN, at the same k-point, on the structures that VASP relaxed: the perfect cell's and the defect's at charges of +2, +1, 0, −1, −2, −3 and −4. The elements' energies are our DFT code's too, as the chemical potentials are. The structures, the spins, the orbitals that decide which states count and the relaxation that follows a capture are VASP's. So are r²SCAN's own gap and band edges above, and the energy by which the perfect crystal traps a carrier, which therefore compares only roughly with the energies here.", "The level (−2/−4) takes more than one electron at once, but there the charge −3 lies 0.10 eV higher, so near that a negative U isn't shown. It isn't clear whether one of its orbitals shifts with a band edge from r²SCAN to HSE06, which leaves its level (+2/+1) unsettled.", "At a charge of +2, with two unpaired electrons and 73% of the atoms' spin on one Rh, it has 4 O at 2.06 to 2.13 Å, where Na had 4 O at 2.16 to 2.26 Å. At a charge of +1, with three unpaired electrons and 78% of the atoms' spin on one Rh, it has 4 O at 2.11 to 2.15 Å, where Na had 4 O at 2.16 to 2.26 Å. At a charge of 0, with two unpaired electrons and 82% of the atoms' spin on one Rh, it has 4 O at 2.11 to 2.26 Å, where Na had 4 O at 2.16 to 2.26 Å, and lies 0.5 Å off the site. At a charge of −1, with one unpaired electron and 82% of the atoms' spin on one Rh, it has 4 O at 2.06 to 2.47 Å, where Na had 4 O at 2.16 to 2.26 Å, and lies 0.8 Å off the site. At a charge of −2, it has 2 O at 2.04 Å, where Na had 4 O at 2.16 to 2.26 Å (of which 2 O are now 2.50 to 2.59 Å away), and lies 0.8 Å off the site.", "These energies put the crystal 107 meV per atom above its competing phases of other formulas, so it is taken as level with them, which narrows the chemical potentials' range or fixes them.", "At a charge of 0 the defect can capture a hole from the valence-band top, which frees 1.60 eV. The energy that the atoms then give to phonons is uncertain, since before they move the captured carrier may lie partly in a band, so it isn't given, and nor is what follows from it. Any error in HSE06's gap passes into these energies. Transitions within Rh's own d or f shells weren't calculated. The hole is taken from its band's edge, though by this method it first traps itself in this crystal, by 0.28 eV, which would lower the zero-phonon line by as much.", "The energy at a charge of +2 turns on whether one of its orbitals shifts with a band edge from r²SCAN to HSE06, so neither that nor its levels are settled. Whether a charge more positive than +1 is stable isn't known, since that turns on an energy that this method can't give.", "These numbers aren't settled, and are only for information. With the Fermi level at the valence-band top, the formation energy came out at −0.37 eV at a charge of +2. Counted from the valence-band top, the runs put the level (+2/+1) at 0.81 eV.", "O₂ is taken as no richer than at 1000 K and 1 bar, and all else is at 0 K. With the Fermi level less than 0.24 eV below the conduction-band bottom its energy is below zero, so it would form until it had pushed the Fermi level back. No growth is in equilibrium with so unstable a crystal. Its own atoms' chemical potentials are on average 0.11 eV higher than those that are used, and one element's may be many times that, which would shift the formation energies, but not the levels.", "The level (−2/−4) lies inside r²SCAN's own conduction band, and would leave the gap if it moved with that edge to HSE06's. By this method, the last electron at a charge of −2 and −4 is bound hardly more deeply, if at all, than one that traps itself in the perfect crystal, which gains at least 0.78 eV with its self-interaction avoided. So it may belong or pass to the host, and those charges may not be stable. The charge −1 is stable by only 0.11 eV, which is within this method's error, so it may not be stable at all. Its structure at a charge of −4 isn't described here, and may differ by bonds that are broken or made. Each charge's spin was chosen at a k-point that splits degenerate levels, and in PBEsol unless another came close there, so a higher one may be the true one. Only the nearest neighbours are listed, so longer bonds may be left out. In such a compound of Rh, HSE06's gap may be too wide as well as too narrow, and the levels' depths err with it. The edges' error also passes into the formation energies of charged states, and of those with a shallow or localised carrier."]}, "run_times": {"this_property": ["Our DFT code, r²SCAN single point (14 atoms, 4×4×4 k-mesh): 6 s on 4 vCPUs (Intel Xeon).", "Our DFT code, HSE06 single point with band energies (14 atoms, 4×4×4 k-mesh, bands at 4 k-points): 80 s on 16 vCPUs (Intel Xeon).", "Our DFT code, r²SCAN single point with band energies (14 atoms, 5×5×5 k-mesh, bands at 4 k-points): 10 s on 4 vCPUs (Intel Xeon).", "Our DFT code, r²SCAN DFPT Γ-point phonons, permittivity and Born charges with their ground state (14 atoms, 96 k-points, further k-points of its own for the field's response): 65 s on 16 vCPUs (Intel Xeon).", "pydefect, finite-size charge corrections, 39 runs: 1 to 3 s each on 4 vCPUs (AMD EPYC), summing to 98 s.", "Our DFT code, r²SCAN single point, 8 runs (84 atoms, 1 k-point): from 67 s (charged cell) to 3.2 min (spin-polarised, charged cell) on 4 vCPUs (Intel Xeon), summing to 17 min.", "Its runs, timed or not, include those on the perfect crystal, and any on an element, but not those behind its hull of competing phases."]}}